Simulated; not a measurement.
{"formula": "BaCu2CdF8", "space_group": "I422", "property": "refractive index and optical absorption", "method": {"name": "r²SCAN by independent particles, moved to HSE06's gap, without excitons, local fields, phonons or spin–orbit coupling", "program": "dft", "known_error": "We have no test on magnets, and in our tests on 54 other crystals with direct gaps over 1.2 eV, it missed the refractive index measured below the gap by 3% on average."}, "notes": ["The onsets share the error of HSE06's gap. In our tests on 44 magnetic insulators of 3d metals, HSE06 missed the measured gap, mostly an edge of absorption, by 0.7 eV on average, and was usually too wide.", "The remaining notes are on the crystal's structure and ground state.", "r²SCAN can choose the wrong magnetic order, or give one to a crystal that really has none."], "caution": "Some of these results are doubtful; see the notes after them.", "structure": {"cell": {"a": 5.701, "c": 10.417}, "sites": [["Ba", "2a", 0, 0, 0], ["Cu", "4d", 0, 0.5, 0.25], ["Cd", "2b", 0, 0, 0.5], ["F", "16k", 0.1469, 0.3105, 0.3751]], "relaxed_in": "r²SCAN", "starting_structure": "a calculated one, made by putting other elements into a structure from the Materials Project or the Crystallography Open Database and relaxing it with the learned potential PET-OMat"}, "values": {"refractive_index_at_long_wavelengths": 1.53, "electronic_permittivity": 2.33, "refractive_index_at_589_nm": 1.54, "refractive_index_at_589_nm_by_polarisation": {"across c": 1.53, "along c": 1.55}, "birefringence_at_long_wavelengths": 0.019, "birefringence_at_589_nm": 0.021, "abbe_number": 72, "onset_of_direct_absorption_at_1_per_μm_eV": 5.47, "onset_above_band_gap_eV": 0.05, "onset_of_direct_absorption_at_10_per_μm_eV": 5.54, "direct_absorption_at_589_nm_per_μm": 0, "efficiency_of_an_ideal_solar_cell_0.5_μm_thick_by_direct_absorption_percent": 0.0}, "ground_state": {"method": "r²SCAN", "program": "dft", "energy_above_hull_meV_per_atom": 30, "magnetic_order": "antiferromagnetic"}, "notes_on_the_results": {"notes": ["Every transition is moved up by 2.97 eV, which makes the least direct gap 5.47 eV, as in HSE06. The band gap in HSE06 is 5.42 eV, and without phonons nothing is absorbed between the two.", "The transition across r²SCAN's least direct gap is forbidden or nearly so: its Kane energy 2|p|²/m is under 0.01 eV. No transition at that point up to 3.0 eV higher has a mean Kane energy of 1 eV. But absorption is strong just above that gap, so the transition across the least direct gap doesn't describe the edge.", "Up to 12 eV, the mean ε₂, smoothed by 0.1 eV, has peaks of 0.49 at 5.6 eV, 1.2 at 7.5 eV and 1.6 at 8.9 eV.", "The shift exceeds the gap that it corrects, so the strength of the absorption near the edge is uncertain. Where that absorption is strong, the index is uncertain too, even at long wavelengths. In a magnet one shift for all transitions is crude, and those within an ion's own shell, which colour many such crystals, are missing.", "The remaining notes are on the crystal's structure and ground state.", "Without a U, the gap in r²SCAN of a compound with moments on an open d shell can be several times too narrow."]}, "run_times": {"this_property": ["HSE06 single point with band energies (24 atoms, 18 k-points, bands at 6 k-points, spin-polarised): 33 s on 16 vCPUs (AMD EPYC).", "r²SCAN single point with independent-particle optics (24 atoms, 128 k-points, 207 bands, k·p interpolation between the k-points, spin-polarised): 50 s on 16 vCPUs (AMD EPYC).", "r²SCAN single point with independent-particle optics (24 atoms, 128 k-points, 1 k-point for the optics, 48 empty bands, spin-polarised): 43 s on 16 vCPUs (AMD EPYC).", "Together these used 34 vCPU-minutes."]}}